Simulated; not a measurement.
{"step": "Mo(OH)* → MoO* + H*", "face": "Mo₅Si₃(110)", "about": "Part of a network of reactions for the thermal atomic layer deposition of Mo5Si3 on itself. The slab was cut from the crystal at rev-vdW-DF2's lattice (a = 9.661, c = 4.905 Å), and is 6.8 Å thick, with its lowest 39% of atoms held and Si outermost. In rev-vdW-DF2 it had the lowest surface energy of 18 endings of 3 low-index faces that aren't polar, each in its smallest cell, at chemical potentials midway between those of the film's equilibria with its two neighbouring solids. In rev-vdW-DF2's tests of this slab with Cl, CO and an adatom, a finer k-mesh than the energies' moved an energy of adsorption by up to 0.01 eV (0.7%), a wider cell (where the site was the same) by 0.010 eV (0.5%), and more held layers by 0.11 eV (5.8%), where the percentages are of those energies' mean size.", "method": "Plane-wave PAW DFT in our DFT code. rev-vdW-DF2 made the structures and vibrations, from starts that learned potentials proposed, and r²SCAN+rVV10, optB88-vdW and RPBE are single points on those structures. optB88-vdW is close kin to rev-vdW-DF2, so their agreement shows little, and RPBE has no dispersion, so it binds large fragments too weakly. A star marks what is adsorbed. Each fragment is alone in its cell on a clean face, where a film that grows is crowded and rough. Energies are electronic, with no zero-point energy unless they say so. The slab is Mo30Si24, with its lowest 21 atoms held, in a cell of 1.01 nm² by 22.5 Å, with a dipole correction. Its k-mesh is 2×2 shifted for structures and 3×3 for energies, which are extrapolated from a Gaussian smearing of 0.2 eV. Each energy had a search for lower electronic states. rev-vdW-DF2's also tested for a magnet, and the other methods have spin only where it found one. Wavenumbers are with the slab held still, so by the reduced mass the stretch of a bond to one of its atoms is too low, by up to about half where that atom is much the lighter. Reactants and products are each at their lowest found, and apart, from runs that aren't among those timed here. Atoms count as bonded within 1.22 times the sum of their covalent radii plus 0.1 Å, and hollows of different stacking aren't told apart.", "search": "The learned potential PET-MAD began 18 scans and 40 guesses with the bonds half made, and refined the lowest, which it also tried at 24 other places. Another learned potential climbed from 32 copies of the lowest tops. DFT tried 2 of the lowest paths, and a lower one may exist. Moves between sites and conformers are taken to be faster than the step. One calculator jumped between all these structures, which is the likely cause of any warning on its trajectory's energy.", "known_errors": ["Against 15 barriers of small molecules on Ru, Rh, Ir and NiAl, derived from measurements (three are those of functionals that match molecular beams, one of them RPBE), the mean absolute error was 0.41 eV (46% of the mean size) in rev-vdW-DF2, 0.50 (55%) in r²SCAN+rVV10, 0.35 (39%) in optB88-vdW and 0.16 (18%) in RPBE. On average rev-vdW-DF2 put the 7 from the gas 0.56 eV (77%) too low, the 5 splittings on the surface 0.29 eV (31%) too low and the 3 recombinations 0.28 eV (22%) too high. In rev-vdW-DF2, 29 differences between them of over 0.2 eV (0.87 on average) were 58% off, and 86% had the right sign. So rev-vdW-DF2 missed our pass mark (0.2 eV and 25%, with differences under 50% off and 85% right in sign). RPBE met it. Trends between faces are barely tested. No measured case had a halogen, a precursor or a large ligand, or was on Mo or a silicide.", "In all 26 whole reactions that were checked against tabulated enthalpies (of metal halides, carbonyls and RuO₄), all four methods put the way from the gaseous precursor to the film too far uphill, by a mean 1.6 to 1.9 eV a molecule (47% to 57% of the mean size). Their spread doesn't show this error, and how it's shared among the steps is unknown.", "A random 162 steps were searched again on PET-MAD alone, about three times as hard and from another seed. In rev-vdW-DF2 its top was over 0.1 eV lower (about 14% of a typical barrier) in 24, and that much higher in 11. Only 10 of the lower ones were converged saddles that lead to the products, and those were at most 0.5 eV lower.", "As a test of the program alone, VASP made r²SCAN+rVV10 single points on the same structures for 1099 steps of smaller fragments without spin. Its barriers differed from our DFT code's by a mean 0.004 eV (0.6% of their mean size), and by at most 0.03."], "outcome": "The top is a saddle that was converged on DFT's forces, with a negative curvature along its mode. DFT relaxations from its two sides gave the structures before and after it. Those could stop at 0.05 eV/Å, so either may be a shelf and no true minimum.", "top_above_the_reactants_eV": {"rev-vdW-DF2": 1.08, "r²SCAN+rVV10": 1.21, "optB88-vdW": 1.12, "RPBE": 1.15, "range": "0.13 eV, 11% of their mean size (0.13 eV without RPBE)"}, "reaction_energy_eV": {"rev-vdW-DF2": -0.23, "r²SCAN+rVV10": -0.17, "optB88-vdW": -0.25, "RPBE": -0.22, "range": "0.08 eV, 37% of their mean size (0.08 eV without RPBE)", "signs": "agree"}, "rates": {"about": "By transition-state theory, at kT/h over the highest in free energy of the top and the two sides, with no tunnelling, diffusion or count of equivalent paths. Where two fragments meet, a constant is per site, and is to be multiplied by both coverages. The adsorbate's atoms vibrate harmonically on a rigid slab, with imaginary modes and those under 50 cm⁻¹ raised to that, which understates the entropy of what is loosely bound.", "°C": [200, 300, 400], "forward": {"rev-vdW-DF2_zero_point_change_to_the_top_eV": -0.13, "rev-vdW-DF2_prefactor_over_the_top_at_300_°C_per_s": "2.4e+12", "log10_rate_constant_per_s": {"rev-vdW-DF2": [2.3, 4.1, 5.3], "r²SCAN+rVV10": [0.9, 2.9, 4.4], "optB88-vdW": [1.9, 3.7, 5.0], "RPBE": [1.5, 3.4, 4.8], "range": [1.4, 1.2, 0.9], "range_without_RPBE": [1.4, 1.2, 0.9]}}, "backward": {"rev-vdW-DF2_zero_point_change_to_the_top_eV": -0.06, "rev-vdW-DF2_prefactor_over_the_top_at_300_°C_per_s": "7.4e+12", "log10_rate_constant_per_s": {"rev-vdW-DF2": [-0.5, 1.9, 3.6], "r²SCAN+rVV10": [-1.1, 1.4, 3.1], "optB88-vdW": [-1.1, 1.4, 3.1], "RPBE": [-1.2, 1.3, 3.1], "range": [0.7, 0.6, 0.5], "range_without_RPBE": [0.6, 0.5, 0.5]}}}, "in_rev-vdW-DF2": {"apart": {"Mo(OH)*": "Mo to 3 Mo and 3 Si", "MoO*": "Mo to 3 Mo and 3 Si", "H*": "H to 2 Mo"}, "along_the_path": {"before": {"eV_against_the_top_on_the_structures_mesh": -1.06, "parting_O2–H3_Å": 0.97, "bonded": "Mo to 3 Mo and 3 Si"}, "top": {"eV_against_the_top_on_the_structures_mesh": 0.0, "parting_O2–H3_Å": 1.36, "bonded": "Mo to 3 Mo and 3 Si"}, "after": {"eV_against_the_top_on_the_structures_mesh": -1.27, "parting_O2–H3_Å": 2.7, "bonded": "Mo to 3 Mo and 3 Si; H to 1 Mo"}}, "at_the_top": {"bonds_to_the_slab_Å": {"Mo1–Si(s)": [2.41, 2.46, 2.58], "Mo1–Mo(s)": [2.78, 3.05, 3.29]}, "own_bonds_Å": {"Mo1–O2": 1.79, "Mo1–H3": 1.89}, "bader_charge_e": 0.06, "bader_charges_e": {"Mo1": 0.79, "O2": -0.84, "H3": 0.11}, "work_function_eV": {"clean": 4.92, "with_it": 5.27}, "d_band_centre_of_the_bonded_atoms_when_clean_eV": -0.35, "largest_move_of_a_slab_atom_Å": 0.18, "wavenumbers_cm-1": "1445i 94 103 179 207 229 577 831 1407", "structure_Å": "Mo1 0.00 0.00 0.82; O2 -1.10 -0.07 2.24; H3 -1.80 0.44 1.20; Mo(s) 0.86 0.52 -2.05; Si(s) -0.76 -1.37 -1.01; Mo(s) -1.66 1.38 -0.93; Mo(s) 1.93 -1.93 -1.01; Si(s) 2.43 0.44 0.10; Si(s) 0.76 2.21 0.06"}}, "run_times": ["a search for a fragment's poses with the learned potential PET-MAD (57 atoms): 179 s on 16 vCPUs (AMD EPYC).", "a search for a step's saddles with the learned potential PET-MAD (57 atoms): 1,177 s on 16 vCPUs (Intel Xeon).", "rev-vdW-DF2 search for a saddle and its ends in our DFT code, with the learned potential PET-MAD choosing the steps (57 atoms): 1,976 s on 16 vCPUs (Intel Xeon).", "rev-vdW-DF2 relaxation of a slab in our DFT code (54 atoms): 20 s on 16 vCPUs (AMD EPYC).", "rev-vdW-DF2 single point on a slab in our DFT code, with a search for lower electronic states, 3 runs (54 to 57 atoms): 14 to 291 s each on 16 vCPUs (AMD EPYC, Intel Xeon).", "r²SCAN+rVV10 single point on a slab in our DFT code, with a search for lower electronic states, 2 runs (54 to 57 atoms): 66 to 105 s each on 16 vCPUs (AMD EPYC, Intel Xeon).", "optB88-vdW single point on a slab in our DFT code, with a search for lower electronic states, 2 runs (54 to 57 atoms): 19 to 24 s each on 16 vCPUs (AMD EPYC).", "RPBE single point on a slab in our DFT code, with a search for lower electronic states, 2 runs (54 to 57 atoms): 16 to 58 s each on 16 vCPUs (AMD EPYC, Intel Xeon).", "searches for saddles and their ends with a learned potential, and not DFT (57 atoms): 15 s on one shared H100.", "rev-vdW-DF2 force constants of an adsorbate by finite differences in our DFT code (57 atoms): 331 s on 16 vCPUs (Intel Xeon)."]}